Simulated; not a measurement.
{"formula": "MnZr4S8", "space_group": "R-3m", "property": "orbital make-up of the electronic states", "method": {"name": "r²SCAN, with Löwdin's projections of the states", "program": "our DFT code", "known_error": "In our tests on 61 crystals, our DFT code and VASP agreed within 0.05 eV on a centre and 1 point on a share nine times in ten, but another choice of orbitals often changes a share by 10 to 60% of itself, and typically moves a centre by 0.1 eV, or by 0.3 for an early metal's d and 0.7 for a metal's p."}, "notes": ["Our DFT code projects the states on free atoms' orbitals, made orthogonal by Löwdin's method, and our own script averages over energy, so counts and shares are approximate.", "A shell's centre is the mean energy of the middle 80% of its filled states, over all its element's atoms, and its marks are the means around their 10% and 90% points. Its count includes its share of the bonds, so a formally empty shell has one too.", "Energies are from the Fermi level, and states are counted down to −12 eV, or −17 for Zr 4d and S 3p. A shell may have gaps between its marks, so its centre is a mean and needn't be a level. Weight in a distant band can pull a mark far out, and the centre too.", "Densities of states are of both spins, and are converged to about 5%, except beside narrow peaks and in dips. Those at the Fermi level are averaged over about 0.1 eV, so beside a steep edge they take in its tail.", "The rest of the states lies in shells that aren't named, such as most elements' outer s, or in no orbital, as between the atoms. Most metals' empty p shells aren't projected on, so their neighbours' counts and shares take in part of that weight.", "The remaining notes are on the crystal's structure and ground state.", "Without a U, r²SCAN can turn an insulating sulfide or selenide with moments into a metal, as r²SCAN did GaV₄S₈ in our tests, though most such metals had no gap in HSE06 either.", "r²SCAN can give a metal moments that are too large, or that the real one lacks, and can choose the wrong order."], "values": {"filled_shells": {"Mn 3d": {"electrons_per_atom": 5.3, "centre_eV": -3.71, "lower_mark_eV": -5.4, "upper_mark_eV": -1.9}, "Zr 4d": {"electrons_per_atom": 2.7, "centre_eV": null, "lower_mark_eV": null, "upper_mark_eV": -0.9}, "S 3p": {"electrons_per_atom": 4.6, "centre_eV": -4.03, "lower_mark_eV": -5.6, "upper_mark_eV": -2.3}}, "states_at_the_fermi_level_per_eV_per_atom": 0.32, "mean_states_per_eV_per_atom_in_ranges_from_the_fermi_level": {"−1.5 to 0 eV": 0.1, "−0.3 to 0 eV": 0.3, "0 to 0.3 eV": 0.35, "0 to 1.5 eV": 0.52}, "shares_at_the_fermi_level_percent": {"Zr 4d": 72, "S 3p": 17, "Mn 3d": 4, "the rest": 7}, "states_at_the_fermi_level_per_eV_per_atom_of_its_element": {"Mn 3d": 0.17, "Zr 4d": 0.74, "S 3p": 0.088}}, "structure": {"cell": {"a": 7.28, "c": 18.226}, "sites": [["Mn", "3a", 0, 0, 0], ["Zr", "3b", 0, 0, 0.5], ["Zr", "9d", 0.5, 0, 0.5], ["S", "6c", 0, 0, 0.2467], ["S", "18h", 0.1663, 0.8337, 0.0833]], "relaxed_in": "r²SCAN", "starting_structure": "a calculated one from the Alexandria database"}, "ground_state": {"method": "r²SCAN", "program": "our DFT code", "energy_above_hull_meV_per_atom": 26, "magnetic_order": "antiferromagnetic"}, "notes_on_the_results": {"notes": ["Part of Zr 4d lies far down, among the s bands, which pull its lower mark down to −10.9 eV, and can pull its centre too, which comes out at −4.42 eV, so neither is given as a value.", "Within 1.5 eV of the Fermi level the density of states, per eV and atom and averaged over about 0.1 eV, is highest (0.71) at +0.60 eV. Unaveraged, it is under 0.002, as in a gap or a very light band, from about −1.58 to −0.73 eV."]}, "run_times": {"this_property": ["Our DFT code, r²SCAN single point with density of states (26 atoms, 108 k-points, 726-point k-mesh for the density of states, spin-polarised): 5.8 min on 16 vCPUs (Intel Xeon)."]}}